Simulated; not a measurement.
{"formula": "TaSe2", "space_group": "P-3m1", "property": "phonon-limited electrical resistivity", "method": {"name": "An attempt at harmonic phonons and their coupling to the electrons by linear response in PBEsol, with spin–orbit coupling", "program": "dft", "known_error": "In our tests on 16 heavy metals it gave 0.6 to 1.3 times the measured resistivities, and typically 0.85 times."}, "notes": ["The second relaxation and the linear response have no dispersion forces.", "The second relaxation has no spin–orbit coupling.", "It's in PBEsol since we don't run r²SCAN's linear response with spin–orbit coupling."], "values": {"resistivity_300K_microohm_cm": null}, "structure": {"cell": {"a": 3.485, "c": 6.306}, "sites": [["Ta", "1a", 0, 0, 0], ["Se", "2d", "1/3", "2/3", 0.2592]], "relaxed_in": "r²SCAN+rVV10", "starting_structure": "a calculated one from the Materials Project"}, "ground_state": {"method": "r²SCAN+rVV10", "program": "dft", "energy_above_hull_meV_per_atom": 28, "magnetic_order": "none"}, "notes_on_the_results": {"notes": ["No value is given. In PBEsol it has an imaginary harmonic phonon, of 4.2i meV at q = (0, 0.33, 0.33) in the reciprocal axes of the cell that is given. The crystal may distort, or be held by its atoms' own motion, or the functional may be wrong. A mode this small can also come from too few k-points. In that phonon, Ta has 62% of the atoms' mean square displacement and Se 38%. That displacement is 66% in the plane of a and b and 34% along c. Of the mean square motion between Ta and its nearest neighbours (Se), 5% is along the bonds and the rest across them. For the linear response, the crystal was first relaxed again in PBEsol, where its volume is 3.6% smaller.", "The remaining notes are on the crystal's structure and ground state.", "The crystal lies 28 meV per atom above another structure of this formula, a measured one (COD 2310532) in space group P6_3/mmc."]}, "run_times": {"this_property": ["PBEsol single point (3 atoms, 196 k-points): 4 s on 4 vCPUs (AMD EPYC).", "PBEsol relaxation (3 atoms, 648 k-points, 8 steps): 10 s on 4 vCPUs (AMD EPYC).", "PBEsol relaxation (3 atoms, 3,993 k-points, 5 steps): 9 s on 16 vCPUs (AMD EPYC).", "PBEsol+SOC DFPT electron–phonon coupling with its ground state, Boltzmann resistivity and Eliashberg equations, stopped early after an imaginary phonon (3 atoms, 288 k-points, 36-point q-mesh): 1.7 min on 60 vCPUs (Intel Xeon).", "Together these used 1.7 vCPU-hours."]}}